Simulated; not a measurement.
{"formula": "PbS", "space_group": "Fm-3m", "property": "a dopant's or impurity's charge states, levels and formation energy", "of": {"defect": "La on Pb's site"}, "series": ["Guests on Pb's site in PbS (Fm-3m)", "La on Pb's site in different crystals"], "results": {"r²SCAN+rVV10": {"method": {"name": "r²SCAN+rVV10 supercell at one k-point, searched from several starting structures in PBEsol, corrected for its size, and set against HSE06's band edges, with the energies of the states that are stable or nearly so from a larger supercell of 128 atoms at four k-points", "program": "VASP 6.6.1 for the supercells and the alignment of the band edges, and our DFT code for the host's permittivities, gap in HSE06 and competing phases, with our own scripts for the search, the relaxations and the size correction", "known_error": "As it's run here, 16 levels of single donors were 0.12 eV from measured ones on average, or 39% of their mean depth. It gave no value for 4 more, which may be the harder ones. For impurities of all sorts it missed our pass mark in Ge, since it lacked over a fifth of the levels and it often mistook the change from one guest to another: 29 levels were 24% of the gap off on average, and mostly too high. The tests of the method as it's run here weren't blind: the calculation, and our rules for which values count, were refined after results on those cases had been seen, though nothing was fitted to them. With earlier builds and no larger supercell, a blind test missed our pass mark on 20 donors, whose depths were 0.15 eV from measured ones on average (75% of the mean depth). Formation energies were checked only for 8 interstitial 3d metals in Si, and were 0.43 eV (16%) from measured ones on average, and mostly too low.", "formation_energies": "They are VASP's, all raised by 0.01 eV, which is our DFT code's difference from it on single points at a charge of +1, each with its own elements. That is because VASP's PAW files here are lighter."}, "values": {"host_band_gap_in_HSE06_eV": 0.8, "stable_charges": [1, 0], "further_charges_may_be_stable": true, "transition_levels": [{"charges": "+1/0", "rests_on": "a hydrogen-like model with r²SCAN's band mass", "above_valence_band_eV": 0.8, "below_conduction_band_eV": 0.0, "kind": "shallow donor"}], "formation_energy_with_fermi_level_at_valence_band_top_eV": {"+1": -0.49, "0": 0.31}, "formation_energy_with_fermi_level_in_mid_gap_eV": -0.09, "growth_for_these_energies": {"favours_the_defect": "most", "chemical_potentials_from_elements_at_0_K_eV": {"La": -4.32, "Pb": 0.0}, "in_equilibrium_with": ["elemental Pb", "solid La₂S₃ from the Materials Project"]}}, "bader_charges": {"method": "Bader's partition of r²SCAN+rVV10's density in our DFT code, on VASP's structures and spins, in units of e. They are usually much smaller than formal charges.", "by_the_cell's_charge": {"+1": {"guest": 1.9, "atom_that_it_replaces": 1.06, "nearest_neighbours": [{"element": "S", "count": 6, "mean_charge": -1.11, "in_the_perfect_crystal": -1.06}]}}}, "second_code": {"method": "Our DFT code repeated the stable states in r²SCAN+rVV10 as single points on VASP's structures and spins, with its own PAW files and its own energies of the elements. It then searched each for a lower electronic state, with the spin free and the atoms held. The structures, the band edges, any change in a larger supercell and any hydrogen-like estimate are taken from the first calculation, so those aren't checked.", "formation_energy_from_the_elements_in_mid_gap": {"VASP_eV": -4.42, "dft_eV": -4.41, "difference_as_percent": 0.2}, "search_by_charge": {"+1": "It found no state more than 0.05 eV lower."}}}, "HSE06": {"method": {"name": "HSE06 supercell at one k-point, with the atoms relaxed from where r²SCAN+rVV10 left them after a search in PBEsol, and corrected for its size, with r²SCAN+rVV10's changes of energy in a larger supercell of 128 atoms at four k-points", "program": "Our DFT code, after the semilocal runs in VASP 6.6.1, with our own scripts for the search, the relaxations and the size correction", "known_error": "As it's run here, 19 levels of single donors were 0.10 eV from measured ones on average, or 32% of their mean depth. It gave no value for 1 more, which may be the harder ones. For impurities of all sorts it missed our pass mark in Ge, since it lacked over a fifth of the levels and it often mistook the change from one guest to another: 30 levels were 24% of the gap off on average, and mostly too high. The tests of the method as it's run here weren't blind: the calculation, and our rules for which values count, were refined after results on those cases had been seen, though nothing was fitted to them. With an earlier build of VASP, no larger supercell and the atoms held, a blind test missed our pass mark on 20 donors, whose depths were 0.13 eV from measured ones on average (59% of the mean depth)."}, "values": {"host_band_gap_eV": 0.8, "stable_charges": [1, 0], "further_charges_may_be_stable": true, "transition_levels": [{"charges": "+1/0", "rests_on": "a hydrogen-like model with r²SCAN's band mass", "above_valence_band_eV": 0.8, "below_conduction_band_eV": 0.0, "kind": "shallow donor"}]}}, "DD-RSH-CAM": {"method": {"name": "DD-RSH-CAM supercell at one k-point, with the atoms relaxed from where r²SCAN+rVV10 left them after a search in PBEsol, and corrected for its size, with r²SCAN+rVV10's changes of energy in a larger supercell of 128 atoms at four k-points", "program": "Our DFT code, after the semilocal runs in VASP 6.6.1, with our own scripts for the search, the relaxations and the size correction", "known_error": "As it's run here, 20 levels of single donors were 0.15 eV from measured ones on average, or 50% of their mean depth, and mostly too deep. For impurities of all sorts it missed our pass mark in Ge, since it lacked over a fifth of the levels and it often mistook the change from one guest to another: 30 levels were 23% of the gap off on average, and mostly too high. The tests of the method as it's run here weren't blind: the calculation, and our rules for which values count, were refined after results on those cases had been seen, though nothing was fitted to them. With an earlier build of VASP, no larger supercell and the atoms held, a blind test missed our pass mark on 17 donors, whose depths were 0.19 eV from measured ones on average (79% of the mean depth)."}, "values": {"host_band_gap_eV": 0.59, "stable_charges": [1, 0], "further_charges_may_be_stable": true, "transition_levels": [{"charges": "+1/0", "rests_on": "a hydrogen-like model with r²SCAN's band mass", "above_valence_band_eV": 0.59, "below_conduction_band_eV": 0.0, "kind": "shallow donor"}]}}}, "agreement": "The functionals r²SCAN+rVV10, HSE06 and DD-RSH-CAM agree that this defect can turn positive (a donor level), and that it is stable at a charge of +1 and 0. A level counts here however deep it is, and needn't dope the crystal. Further charges may be stable in each. The one level that can be compared is (+1/0): r²SCAN+rVV10, HSE06 and DD-RSH-CAM make it shallow by the same hydrogen-like model, and differ by under 1% of the gap. These results aren't independent: the hybrids start from r²SCAN+rVV10's structures and spins, or from each other's, and try no other charge, and r²SCAN+rVV10 takes HSE06's band edges.", "formation_energy_from_the_elements_in_mid_gap": {"about": "The guest comes from its element at 0 K, and any atom that it replaces returns to its own, so no compound limits their chemical potentials. The Fermi level is in the middle of HSE06's gap, and each method has its own lowest charge there. The elements have r²SCAN's structures and magnetic orders in each method, but for weak moments and moves worth under 0.05 eV, and any change that r²SCAN found in a larger supercell is added in each. Unless it's noted otherwise, the r²SCAN and rev-vdW-DF2 values are VASP's, shifted by our DFT code's difference from it on single points in r²SCAN. The HSE06 value comes from the same code and supercells as its levels, with no dispersion forces. The rev-vdW-DF2 value comes from single points in VASP on r²SCAN's structures and spins, at each charge within 0.5 eV of the lowest in r²SCAN. HSE06's and rev-vdW-DF2's formation energies haven't been checked against measurements. HSE06's value rests on elemental La, and a hybrid is poorly suited to a metal with partly filled d bands.", "r²SCAN+rVV10": {"program": "VASP, shifted towards our DFT code", "charge": 1, "energy_eV": -4.41}, "HSE06": {"program": "our DFT code", "charge": 1, "energy_eV": -4.52, "by_charge_with_fermi_level_at_valence_band_top_eV": {"+1": -4.92}}, "rev-vdW-DF2": {"program": "VASP, shifted towards our DFT code", "charge": 1, "energy_eV": -4.0}, "agreement": {"on_the_sign": "they agree", "spread_eV": 0.52, "spread_as_percent_of_the_mean_size": 12}}, "explaining_quantities": {"about": "These are for the first supercell, and the charges that came out stable, except those whose energy is only an estimate. Each functional relaxes from the last one's structure, and stops once it's predicted to gain under 8 meV more (16 in r²SCAN, after its first step), so distances may be a few hundredths of an Å off its own minimum, or still the last one's. One k-point can split bonds that should be equal, by as much as 6% for a soft centre in a narrow gap, and so a splitting of that size doesn't show a real distortion. A guest's move off its site may be false too. Orbitals are Kohn–Sham ones at the supercell's one k-point, which misses the band edges, and count from that functional's own valence-band top with no correction for the cell's charge, so they aren't transition levels. The nearest atoms needn't all be bonded.", "host_band_edges_on_r²SCAN+rVV10's_structure_with_the_mean_potentials_aligned": {"r²SCAN+rVV10": {"valence_band_top_eV": 0.0, "conduction_band_bottom_eV": 0.6}, "HSE06": {"valence_band_top_eV": -0.15, "conduction_band_bottom_eV": 0.66}}, "host_static_permittivity_in_r²SCAN_principal_values": [217.1, 217.1, 217.1], "r²SCAN+rVV10": {"moments_and_shares": "within VASP's atomic spheres", "nearest_atoms_of_the_replaced_atom_Å": {"S": [2.97, 2.97, 2.97, 2.97, 2.97, 2.97]}, "by_charge": {"+1": {"no_atom_moved_in_this_functional": true, "nearest_atoms_Å": {"S": [2.88, 2.88, 2.89, 2.89, 2.9, 2.9]}, "guest_off_its_site_Å": 0.0, "largest_move_of_a_host_atom_Å": 0.09, "the_cell's_moment_μB": 0, "highest_filled_orbital": {"eV": -0.41, "percent_on_the_guest": 1}, "lowest_empty_orbital": {"eV": 0.95, "percent_on_the_guest": 1}}}}, "HSE06": {"moments_and_shares": "Hirshfeld's and Voronoi's, in our DFT code", "nearest_atoms_of_the_replaced_atom_Å": {"S": [2.97, 2.97, 2.97, 2.97, 2.97, 2.97]}, "by_charge": {"+1": {"no_atom_moved_in_this_functional": true, "nearest_atoms_Å": {"S": [2.88, 2.88, 2.89, 2.89, 2.9, 2.9]}, "guest_off_its_site_Å": 0.0, "largest_move_of_a_host_atom_Å": 0.09, "the_cell's_moment_μB": 0, "highest_filled_orbital": {"eV": -0.46, "percent_on_the_guest": 1}, "lowest_empty_orbital": {"eV": 1.19, "percent_on_the_guest": 0}}}}, "DD-RSH-CAM": {"moments_and_shares": "Hirshfeld's and Voronoi's, in our DFT code", "nearest_atoms_of_the_replaced_atom_Å": {"S": [2.97, 2.97, 2.97, 2.97, 2.97, 2.97]}, "by_charge": {"+1": {"nearest_atoms_Å": {"S": [2.89, 2.89, 2.9, 2.9, 2.9, 2.9]}, "guest_off_its_site_Å": 0.01, "largest_move_of_a_host_atom_Å": 0.08, "the_cell's_moment_μB": 0, "highest_filled_orbital": {"eV": -0.5, "percent_on_the_guest": 1}, "lowest_empty_orbital": {"eV": 0.99, "percent_on_the_guest": 0}}}}}, "structure": {"host": {"relaxed_in": "r²SCAN+rVV10", "relaxed_by": "our DFT code", "cell": {"a": 5.942}, "sites": [["Pb", "4a", 0, 0, 0], ["S", "4b", 0.5, 0.5, 0.5]], "starting_structure": "a measured one from the Crystallography Open Database"}, "defect_in_r²SCAN+rVV10": {"supercell_vectors_Å": [[8.913, 0.0, -8.913], [0.0, 8.913, -8.913], [8.913, 8.913, 0.0]], "the_16_nearest_atoms_from_the_guest_by_charge_Å": {"+1": [["S", 0.0, 2.88, 0.0], ["S", 0.0, -2.88, 0.0], ["S", -2.89, 0.0, 0.02], ["S", 0.03, 0.0, -2.89], ["S", -0.02, -0.01, 2.9], ["S", 2.89, -0.01, -0.02], ["Pb", 0.01, -3.0, -2.98], ["Pb", -2.98, 3.0, 0.01], ["Pb", -2.98, -3.0, 0.01], ["Pb", 0.0, 3.0, -2.98], ["Pb", 2.99, 3.0, 0.0], ["Pb", 0.0, 3.0, 2.99], ["Pb", 2.99, -3.0, 0.01], ["Pb", 0.0, -3.0, 3.0], ["Pb", -3.0, 0.0, 3.0], ["Pb", 3.0, 0.0, -3.0]]}}}, "notes": {"on all the methods": ["Charges from +1 to −1 were calculated, in a supercell of 54 atoms whose images lie 12.6 Å apart. There, at one mean-value k-point, away from Γ, VASP relaxed 13 defect structures with PBEsol, and then, with r²SCAN+rVV10, the best at each charge that the defect held. A relaxation stops, often at its first step in the second functional, once it is predicted to gain under 4 meV more in the first or 8 meV in the second (16 after its first step), and that gain is counted. One that runs out of steps may have up to 50 meV left. The size correction (after Kumagai and Oba) uses a static permittivity of over 200. Of the structures in PBEsol, 4 began from random distortions, at a charge of +1. Where PBEsol left other forms near the best there, the lowest few were relaxed in r²SCAN+rVV10 too. That stage found no clearly lower state that is counted.", "Only the nearest neighbours are listed, so longer bonds may be left out.", "Every value leaves out spin–orbit coupling, which in r²SCAN+rVV10 narrows the host's gap by 0.48 eV (82%).", "The host was relaxed with its symmetry kept. On a coarser k-mesh that both codes took, VASP's gap with the supercell's PAW files differs from our DFT code's in HSE06 by +0.011 eV (+1.4%), and in DD-RSH-CAM by +0.051 eV (+8.7%). The conduction-band bottom is set by our DFT code's gap, so depths below it from VASP's cells would change by as much against VASP's own.", "DD-RSH-CAM's share of exact exchange comes from the electronic permittivity in r²SCAN, and wasn't made self-consistent. Fitted to the screening in the random-phase approximation on r²SCAN's bands, its inverse range is 1.22 Å⁻¹.", "Spin–orbit coupling closes the host's gap in r²SCAN, or nearly does, and may invert its bands, so that gap's change may understate how far the edges move.", "The search can still miss a lower structure. In 91 settled defects of a random sample, twelve further random starting structures at each charge that they held lowered the least energy at some Fermi level by over 0.1 eV in 11, in r²SCAN's first supercell. The median of those falls was 0.4 eV (17% of the gap), and the largest 1.9 eV. Counting unstable charges too, 27 of 424 states fell by over 0.1 eV. This record's values include no such further random structures.", "To scale any error here, 0.1 eV is 12% of this crystal's gap in HSE06. The tests and other runs of ours that the methods' notes cite mostly used earlier builds of the programs."], "on r²SCAN+rVV10": ["Aligned by the mean electrostatic potential, HSE06's valence-band top lies 0.15 eV below r²SCAN+rVV10's, and its conduction-band bottom 0.06 eV above r²SCAN+rVV10's, whose gap is 0.60 eV with the supercell's settings. Unless it is said below, a deep level stays put while those edges move, so its depth changes by that edge's shift.", "With r²SCAN+rVV10, VASP also relaxed the states that are stable or nearly so in a larger supercell, of 128 atoms whose images lie 16.8 Å apart, and corrected them likewise. That changed their energies by +0.13 eV at +1. In that cell they and the perfect crystal were last relaxed with four k-points in place of one, which by itself changed their energies by up to 0.03 eV. The results include those changes, while the structures are the first cell's. Any other charge takes the change of the nearest one that was repeated. Counting from the valence-band top, the first cell alone gave (+1/0) shallow, under 0.01 eV from the conduction-band bottom by a hydrogen-like model. A still larger cell might move the formation energy by up to as much again, either way.", "The level (+1/0) is shallow: no deeper state of its electron was found by a search that began in PBEsol, and a hydrogen-like model with a calculated band mass of 0.19 free-electron masses binds it by under 0.01 eV.", "At a charge of +1, it has 6 S at 2.89 Å, where Pb had 6 S at 2.97 Å.", "Where La has a partly filled d or f shell, its levels are less sure, since r²SCAN misplaces such a shell. At a charge of −1 the extra electrons spread widely from each of the search's usual starting structures that settled in PBEsol, whose conduction band lies too low. So three distorted starting structures were relaxed again at a k-point where that band lies 1.00 eV higher. None gave a settled structure with those electrons localised in the gap. A DX centre isn't ruled out.", "With the Fermi level less than 0.49 eV above the valence-band top its energy is below zero, so it would form until it had pushed the Fermi level back.", "The chemical potentials rest on energies at 0 K in r²SCAN+rVV10, by our DFT code, of the elements, the host and any competing phases, each relaxed within its symmetry and searched for lower magnetic states in small cells. Those phases were picked from lists of known and predicted crystals by earlier calculations and learned potentials' estimates, so one may have been missed. Unmeasured cells that seem to be only the host with a little of the guest weren't counted."], "on HSE06": ["Our DFT code then relaxed the perfect cell and two of the defect's structures in HSE06, on the same lattice but without dispersion forces. The perfect cell's atoms hardly moved. The valence-band top is the perfect cell's highest level, moved by HSE06's step from its k-point to the true top, and the gap of 0.8 eV is HSE06's by our DFT code.", "At each structure's end our DFT code searched for a lower electronic state, with the net spin free. The atoms were held in that search, so it can miss a state that is lower only once they have moved. For the states that count it found none more than 0.03 eV lower.", "With r²SCAN+rVV10, VASP also relaxed the states that are stable or nearly so in a larger supercell, of 128 atoms whose images lie 16.8 Å apart, and corrected them likewise. That changed their energies by +0.13 eV at +1. In that cell they and the perfect crystal were last relaxed with four k-points in place of one, which by itself changed their energies by up to 0.03 eV. HSE06 wasn't run in that cell, and its energies at those charges are given the same changes. Any other charge takes the change of the nearest one that was repeated.", "As the Fermi level rises through the gap, the defect's charge goes from +1 to 0. (+1/0) is shallow: no deeper state of its electron was found, and a hydrogen-like model with a calculated band mass of 0.19 free-electron masses binds it by under 0.01 eV. No negative state was found to be stable in the gap.", "Counting from the valence-band top, the study from r²SCAN+rVV10's energies, in the same gap, has (+1/0) shallow, under 0.01 eV from the conduction-band bottom by a hydrogen-like model.", "At a charge of +1, it has 6 S at 2.89 Å, where Pb had 6 S at 2.97 Å.", "In HSE06 some of the charge is in a band at a charge of 0, so that state is left out.", "The defect's own relaxation in HSE06 gained 0.00 eV at +1.", "Where La has a partly filled d or f shell, its levels are less sure, since its starting structures and spins come from semilocal functionals, and a hybrid too can misplace such a shell. At a charge of −1 the extra electrons spread widely from each of the search's usual starting structures that settled in PBEsol, whose conduction band lies too low. So three distorted starting structures were relaxed again at a k-point where that band lies 1.00 eV higher. None gave a settled structure with those electrons localised in the gap. A DX centre isn't ruled out.", "These further numbers aren't settled. A state at a charge of 0 isn't counted, since some of the charge is in a band. If it is counted, then by HSE06's own states, at +1 and 0, (+1/0) lies 0.27 eV inside the conduction band. The energy of so spread an electron depends on the cell. At its one k-point, the perfect crystal's lowest empty level lies 0.35 eV above the conduction-band bottom, and the electron gains up to 0.09 eV by exchange with itself.", "A shallow level's depth isn't the hybrid's own, since the model takes the mass and permittivity that the study in r²SCAN used."], "on DD-RSH-CAM": ["Our DFT code then relaxed the perfect cell and two of the defect's structures in DD-RSH-CAM, on the same lattice but without dispersion forces. The perfect cell's atoms hardly moved. The valence-band top is the perfect cell's highest level, moved by DD-RSH-CAM's step from its k-point to the true top, and the gap of 0.6 eV is DD-RSH-CAM's by our DFT code. DD-RSH-CAM's share of exact exchange falls from 100% at short range to 7% at long range, which is the inverse of the crystal's electronic permittivity, and is half way between at 0.4 Å.", "At each structure's end our DFT code searched for a lower electronic state, with the net spin free. The atoms were held in that search, so it can miss a state that is lower only once they have moved. For the states that count it found none more than 0.03 eV lower.", "With r²SCAN+rVV10, VASP also relaxed the states that are stable or nearly so in a larger supercell, of 128 atoms whose images lie 16.8 Å apart, and corrected them likewise. That changed their energies by +0.13 eV at +1. In that cell they and the perfect crystal were last relaxed with four k-points in place of one, which by itself changed their energies by up to 0.03 eV. DD-RSH-CAM wasn't run in that cell, and its energies at those charges are given the same changes. Any other charge takes the change of the nearest one that was repeated.", "As the Fermi level rises through the gap, the defect's charge goes from +1 to 0. (+1/0) is shallow: no deeper state of its electron was found, and a hydrogen-like model with a calculated band mass of 0.19 free-electron masses binds it by under 0.01 eV. No negative state was found to be stable in the gap.", "Counting from the valence-band top, the study from r²SCAN+rVV10's energies, in HSE06's gap of 0.8 eV, has (+1/0) shallow, under 0.01 eV from the conduction-band bottom by a hydrogen-like model.", "At a charge of +1, it has 6 S at 2.90 Å, where Pb had 6 S at 2.97 Å.", "In DD-RSH-CAM some of the charge is in a band at a charge of 0, so that state is left out.", "The defect's own relaxation in DD-RSH-CAM gained 0.00 eV at +1.", "Where La has a partly filled d or f shell, its levels are less sure, since its starting structures and spins come from semilocal functionals, and a hybrid too can misplace such a shell. At a charge of −1 the extra electrons spread widely from each of the search's usual starting structures that settled in PBEsol, whose conduction band lies too low. So three distorted starting structures were relaxed again at a k-point where that band lies 1.00 eV higher. None gave a settled structure with those electrons localised in the gap. A DX centre isn't ruled out.", "These further numbers aren't settled. A state at a charge of 0 isn't counted, since some of the charge is in a band. If it is counted, then by DD-RSH-CAM's own states, at +1 and 0, (+1/0) lies 0.25 eV inside the conduction band. The energy of so spread an electron depends on the cell. At its one k-point, the perfect crystal's lowest empty level lies 0.37 eV above the conduction-band bottom, and the electron gains up to 0.12 eV by exchange with itself.", "A shallow level's depth isn't the hybrid's own, since the model takes the mass and permittivity that the study in r²SCAN used."]}, "run_times": ["HSE06 single point, with a search for lower states, in our DFT code (54 atoms): 236 s on 8 vCPUs (AMD EPYC).", "HSE06 relaxation, with a search for lower states, in our DFT code, 3 runs (54 atoms): 85 to 270 s each on 8 vCPUs (AMD EPYC).", "HSE06 band edges of the host in our DFT code (2 atoms): 5 s on 16 vCPUs (AMD EPYC).", "DD-RSH-CAM single point, with a search for lower states, in our DFT code (54 atoms): 211 s on 8 vCPUs (AMD EPYC).", "DD-RSH-CAM relaxation, with a search for lower states, in our DFT code, 3 runs (54 atoms): 161 to 311 s each on 8 vCPUs (AMD EPYC).", "DD-RSH-CAM band edges of the host in our DFT code (2 atoms): 6 s on 16 vCPUs (AMD EPYC).", "HSE06 single point of a reference in our DFT code, 2 runs (1 to 4 atoms): 15 to 62 s each on 8 vCPUs (AMD EPYC).", "r²SCAN+rVV10 single point, with a search for lower states, in our DFT code, 2 runs (54 atoms): 29 to 61 s each on 8 vCPUs (AMD EPYC).", "r²SCAN+rVV10 single point of a reference in our DFT code, 2 runs (1 to 4 atoms): 2 to 11 s each on 8 vCPUs (AMD EPYC, Intel Xeon)."]}